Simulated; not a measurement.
{"step": "Al(CH3)Cl2* → AlCl2* + CH3*", "face": "NiAl(110)", "about": "Part of a network of reactions for the thermal atomic layer deposition of NiAl on itself. The slab was cut from the crystal at rev-vdW-DF2's lattice (a = 2.881 Å), and is 6.2 Å thick, with its lowest 50% of atoms held and Al and Ni outermost. In rev-vdW-DF2 it had the lowest surface energy of 8 endings of 5 low-index faces that aren't polar, each in its smallest cell, at chemical potentials midway between those of the film's equilibria with its two neighbouring solids. In rev-vdW-DF2's tests of this slab with Cl, CO and an adatom, a finer k-mesh than the energies' moved an energy of adsorption by up to 0.02 eV (1.2%), a wider cell (where the site was the same) by 0.01 eV (1.1%), and more held layers by 0.04 eV (2.9%), where the percentages are of those energies' mean size.", "method": "Plane-wave PAW DFT in our DFT code. rev-vdW-DF2 made the structures and vibrations, from starts that learned potentials proposed, and r²SCAN+rVV10, optB88-vdW and RPBE are single points on those structures. optB88-vdW is close kin to rev-vdW-DF2, so their agreement shows little, and RPBE has no dispersion, so it binds large fragments too weakly. A star marks what is adsorbed. Each fragment is alone in its cell on a clean face, where a film that grows is crowded and rough. Energies are electronic, with no zero-point energy unless they say so. The slab is Al32Ni32, with its lowest 32 atoms held, in a cell of 0.94 nm² by 25 Å, with a dipole correction. Its k-mesh is 2×2 shifted for structures and 3×3 for energies, which are extrapolated from a Gaussian smearing of 0.2 eV. Each energy had a search for lower electronic states. rev-vdW-DF2's also tested for a magnet, and the other methods have spin only where it found one. Wavenumbers are with the slab held still, so by the reduced mass the stretch of a bond to one of its atoms is too low, by up to about half where that atom is much the lighter. Reactants and products are each at their lowest found, and apart, from runs that aren't among those timed here. Free molecules and solids were relaxed in rev-vdW-DF2 too, in cells and meshes of their own, and each method has one cutoff for them and the slab. Atoms count as bonded within 1.22 times the sum of their covalent radii plus 0.1 Å, and hollows of different stacking aren't told apart.", "search": "The learned potential PET-MAD began 18 scans and 40 guesses with the bonds half made, and refined the lowest, which it also tried at 24 other places. Another learned potential climbed from 32 copies of the lowest tops. DFT tried 4 of the lowest paths, and a lower one may exist. Moves between sites and conformers are taken to be faster than the step. One calculator jumped between all these structures, which is the likely cause of any warning on its trajectory's energy.", "known_errors": ["Against 15 barriers of small molecules on Ru, Rh, Ir and NiAl, derived from measurements (three are those of functionals that match molecular beams, one of them RPBE), the mean absolute error was 0.41 eV (46% of the mean size) in rev-vdW-DF2, 0.50 (55%) in r²SCAN+rVV10, 0.35 (39%) in optB88-vdW and 0.16 (18%) in RPBE. On average rev-vdW-DF2 put the 7 from the gas 0.56 eV (77%) too low, the 5 splittings on the surface 0.29 eV (31%) too low and the 3 recombinations 0.28 eV (22%) too high. In rev-vdW-DF2, 29 differences between them of over 0.2 eV (0.87 on average) were 58% off, and 86% had the right sign. So rev-vdW-DF2 missed our pass mark (0.2 eV and 25%, with differences under 50% off and 85% right in sign). RPBE met it. Trends between faces are barely tested. No measured case had a halogen, a precursor or a large ligand, or was on Mo or a silicide.", "In all 26 whole reactions that were checked against tabulated enthalpies (of metal halides, carbonyls and RuO₄), all four methods put the way from the gaseous precursor to the film too far uphill, by a mean 1.6 to 1.9 eV a molecule (47% to 57% of the mean size). Their spread doesn't show this error, and how it's shared among the steps is unknown.", "A random 162 steps were searched again on PET-MAD alone, about three times as hard and from another seed. In rev-vdW-DF2 its top was over 0.1 eV lower (about 14% of a typical barrier) in 24, and that much higher in 11. Only 10 of the lower ones were converged saddles that lead to the products, and those were at most 0.5 eV lower.", "As a test of the program alone, VASP made r²SCAN+rVV10 single points on the same structures for 1099 steps of smaller fragments without spin. Its barriers differed from our DFT code's by a mean 0.004 eV (0.6% of their mean size), and by at most 0.03."], "outcome": "The top is a saddle that was converged on DFT's forces, with a negative curvature along its mode. DFT relaxations from its two sides gave the structures before and after it. Those could stop at 0.05 eV/Å, so either may be a shelf and no true minimum.", "top_above_the_reactants_eV": {"rev-vdW-DF2": 0.72, "r²SCAN+rVV10": 0.73, "optB88-vdW": 0.73, "RPBE": 0.75, "range": "0.03 eV, 4% of their mean size (0.01 eV without RPBE)"}, "top_above_the_free_molecule_eV": {"rev-vdW-DF2": -0.82, "r²SCAN+rVV10": -0.96, "optB88-vdW": -0.85, "RPBE": 0.12, "range": "1.08 eV, 157% of their mean size (0.14 eV without RPBE)", "signs": "differ, but only by RPBE's"}, "reaction_energy_eV": {"rev-vdW-DF2": 0.45, "r²SCAN+rVV10": 0.27, "optB88-vdW": 0.58, "RPBE": 0.55, "range": "0.31 eV, 67% of their mean size (0.31 eV without RPBE)", "signs": "agree"}, "rates": {"about": "By transition-state theory, at kT/h over the highest in free energy of the top and the two sides, with no tunnelling, diffusion or count of equivalent paths. Where two fragments meet, a constant is per site, and is to be multiplied by both coverages. The adsorbate's atoms vibrate harmonically on a rigid slab, with imaginary modes and those under 50 cm⁻¹ raised to that, which understates the entropy of what is loosely bound.", "°C": [200, 300, 400], "forward": {"rev-vdW-DF2_zero_point_change_to_the_top_eV": -0.02, "rev-vdW-DF2_prefactor_over_the_top_at_300_°C_per_s": "2.8e+12", "log10_rate_constant_per_s": {"rev-vdW-DF2": [5.0, 6.3, 7.2], "r²SCAN+rVV10": [4.9, 6.2, 7.2], "optB88-vdW": [4.8, 6.2, 7.1], "RPBE": [4.7, 6.1, 7.0], "range": [0.3, 0.2, 0.2], "range_without_RPBE": [0.2, 0.1, 0.1]}}, "backward": {"rev-vdW-DF2_zero_point_change_to_the_top_eV": 0.01, "rev-vdW-DF2_prefactor_over_the_top_at_300_°C_per_s": "6.2e+12", "log10_rate_constant_per_s": {"rev-vdW-DF2": [9.7, 10.3, 10.7], "r²SCAN+rVV10": [7.7, 8.6, 9.3], "optB88-vdW": [11.1, 11.4, 11.6], "RPBE": [10.6, 11.0, 11.3], "range": [3.4, 2.8, 2.3], "range_without_RPBE": [3.4, 2.8, 2.3]}}, "from_the_gas": {"about": "Of an ideal gas that is trapped at every collision, and then either leaves or takes this step, on 15 sites a nm².", "collisions_per_site_and_s_at_10_Pa": [7600.0, 6900.0, 6400.0], "log10_chance_per_collision": {"rev-vdW-DF2": [0.0, 0.0, 0.0], "r²SCAN+rVV10": [0.0, 0.0, 0.0], "optB88-vdW": [0.0, 0.0, 0.0], "RPBE": [-6.5, -6.1, -5.8], "range": [6.5, 6.1, 5.8], "range_without_RPBE": [0.0, 0.0, 0.0]}}}, "in_rev-vdW-DF2": {"apart": {"Al(CH3)Cl2*": "Al to 2 Al and 1 Ni; Cl to 1 Al (×2)", "AlCl2*": "Al to 2 Al and 2 Ni; Cl to 1 Al", "CH3*": "C to 1 Al and 2 Ni"}, "along_the_path": {"before": {"eV_against_the_top_on_the_structures_mesh": -0.73, "parting_Al1–C2_Å": 1.95, "bonded": "Al to 2 Al and 1 Ni; Cl to 1 Al (×2)"}, "top": {"eV_against_the_top_on_the_structures_mesh": 0.0, "parting_Al1–C2_Å": 2.9, "bonded": "Al to 2 Al and 1 Ni; C to 1 Al; Cl to 1 Al"}, "after": {"eV_against_the_top_on_the_structures_mesh": -0.4, "parting_Al1–C2_Å": 4.47, "bonded": "Al to 2 Al and 2 Ni; C to 1 Al and 2 Ni; Cl to 1 Al"}}, "at_the_top": {"bonds_to_the_slab_Å": {"Al1–Ni(s)": [2.25], "Al1–Al(s)": [2.99, 3.09], "C2–Al(s)": [2.05], "Cl6–Al(s)": [2.62]}, "own_bonds_Å": {"C2–H3": 1.1, "C2–H4": 1.1, "C2–H5": 1.11, "Al1–Cl6": 2.22, "Al1–Cl7": 2.12}, "bader_charge_e": -0.29, "bader_charges_e": {"Al1": 2.03, "C2": -0.69, "H3": 0.01, "H4": 0.02, "H5": -0.03, "Cl6": -0.83, "Cl7": -0.8}, "work_function_eV": {"clean": 4.89, "with_it": 5.22}, "d_band_centre_of_the_bonded_atoms_when_clean_eV": -1.53, "largest_move_of_a_slab_atom_Å": 0.32, "wavenumbers_cm-1": "92i 34 49 70 94 117 126 158 190 219 395 415 526 578 614 1171 1364 1397 2871 2947 3013", "structure_Å": "Al1 0.00 0.00 2.02; C2 -0.60 2.82 2.35; H3 -0.27 3.86 2.50; H4 -1.62 2.73 2.73; H5 0.07 2.22 3.00; Cl6 -2.12 -0.16 2.67; Cl7 1.29 -0.32 3.67; Al(s) -0.54 2.52 0.32; Al(s) -2.27 0.17 0.08; Ni(s) 0.29 0.14 -0.21"}}, "notes": ["No barrier was sought between the gas and its adsorbed state."], "run_times": ["a search for a fragment's poses with the learned potential PET-MAD (71 atoms): 421 s on 16 vCPUs (AMD EPYC).", "a search for a step's saddles with the learned potential PET-MAD (71 atoms): 711 s on 16 vCPUs (AMD EPYC).", "rev-vdW-DF2 search for a saddle and its ends in our DFT code, with the learned potential PET-MAD choosing the steps, 2 runs (71 atoms): 513 to 1,033 s each on 16 vCPUs (AMD EPYC).", "rev-vdW-DF2 relaxation of a slab in our DFT code (64 atoms): 23 s on 16 vCPUs (AMD EPYC).", "rev-vdW-DF2 single point on a slab in our DFT code, with a search for lower electronic states, 3 runs (64 to 71 atoms): 12 to 318 s each on 16 vCPUs (AMD EPYC).", "r²SCAN+rVV10 single point on a slab in our DFT code, with a search for lower electronic states, 2 runs (64 to 71 atoms): 68 to 177 s each on 16 vCPUs (AMD EPYC).", "optB88-vdW single point on a slab in our DFT code, with a search for lower electronic states, 2 runs (64 to 71 atoms): 25 to 67 s each on 16 vCPUs (AMD EPYC).", "RPBE single point on a slab in our DFT code, with a search for lower electronic states, 2 runs (64 to 71 atoms): 17 to 44 s each on 16 vCPUs (AMD EPYC).", "searches for saddles and their ends with a learned potential, and not DFT (71 atoms): 28 s on one shared H100.", "rev-vdW-DF2 force constants of an adsorbate by finite differences in our DFT code, 2 runs (71 atoms): 234 to 329 s each on 16 vCPUs (AMD EPYC)."]}